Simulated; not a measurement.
{"formula": "PtS2", "space_group": "R-3m", "property": "one free layer's structure and bands, and the energy to peel it off the crystal", "method": {"name": "r²SCAN+rVV10, with HSE06 for the gap that is marked so", "program": "dft", "known_error": "In our tests its exfoliation energies lay within the wide scatter of measurements for three crystals and 35% under the one measurement for a fourth, the gaps of 11 monolayers were on average a fifth narrower than tunnelling spectra give on a substrate (which itself narrows them), and the ionisation energies of three dichalcogenides were within 0.15 eV of the usual values on a substrate, so that with the narrow gaps their affinities came out 0.4 to 0.6 eV too large, while wide-gap BN's ionisation energy was 1.5 eV too small. Those tests were all without HSE06."}, "notes": ["The layer's other figures leave out spin–orbit coupling.", "The shortest contact between the crystal's layers is S–S.", "The layer was relaxed with about 14 Å of vacuum between its images, keeping its symmetry, and wasn't tested for distortions or unstable vibrations. Its cell is converged to about 0.3% by its stress, with any steps made between relaxations in fixed cells.", "The space group and the ground state are the bulk crystal's, as are the sizes of the errors in the later notes, though their warnings about the method hold for the layer too."], "caution": "Some of these results are doubtful; see the notes after them.", "structure": {"free_layer": {"layer_group_in_its_standard_setting": "p-3m1", "cell": {"a": 3.523, "b": 3.523, "gamma": 120.0}, "columns": ["element", "x", "y", "height_Å"], "atoms": [["Pt", 0.0, 0.0, 0.0], ["S", 0.3333, 0.6667, -1.246], ["S", 0.6667, 0.3333, 1.246]], "relaxed_in": "r²SCAN+rVV10"}, "bulk_crystal": {"cell": {"a": 3.54, "c": 31.952}, "sites": [["Pt", "6c", 0, 0, 0.0805], ["S", "6c", 0, 0, 0.214], ["S", "6c", 0, 0, 0.3754]], "relaxed_in": "r²SCAN+rVV10", "starting_structure": "a calculated one from the Open Quantum Materials Database"}}, "values": {"exfoliation_energy_meV_per_Å2": 20.7, "exfoliation_energy_meV_per_atom": 75, "exfoliation_energy_from_a_better_stacking_meV_per_Å2": 21.8, "layer_band_gap_eV": 2.06, "layer_gap_is_direct": false, "layer_least_direct_gap_eV": 2.19, "layer_valence_top_at": "a point 0.5 of the way from Γ to K", "layer_conduction_bottom_at": "a point 0.5 of the way from Γ to M", "layer_band_gap_hse06_eV": 2.7, "layer_band_gap_with_spin_orbit_eV": 2.01, "layer_ionisation_energy_eV": 6.68, "layer_electron_affinity_eV": 4.62, "layer_magnetic_order": "none", "layer_thickness_between_outermost_nuclei_Å": 2.49, "layer_strain_when_freed_percent": -0.5, "layer_spacing_in_the_crystal_Å": 5.33, "shortest_contact_between_layers_Å": 3.38}, "ground_state": {"method": "r²SCAN+rVV10", "program": "dft", "energy_above_hull_meV_per_atom": 0, "magnetic_order": "none"}, "notes_on_the_results": {"notes": ["By an estimate from runs of rigid layers, the crystal would gain 1.1 meV/Å² by sliding its layers to another stacking.", "Where the edges lie is less sure than the gap, since other valleys may come close.", "In HSE06, by the DFT code, at the same positions and without spin–orbit coupling, the layer's gap is 2.70 eV, indirect by 0.17 eV. The crystal's gap in HSE06 is 1.50 eV.", "In the DFT code's r²SCAN+rVV10, the layer's gap is 2.01 eV with spin–orbit coupling and 2.06 eV without.", "The remaining notes are on the crystal's structure and ground state.", "At its size, the gap in r²SCAN+rVV10 is typically 20 to 40% too narrow, by our tests, and can be under half the real one."]}, "run_times": {"this_property": ["r²SCAN+rVV10 single point, 10 runs: from 5 s (3 atoms, 49 k-points, cell with vacuum) to 19 s (6 atoms, 324 k-points) on 4 vCPUs (AMD EPYC), summing to 1.8 min.", "r²SCAN+rVV10 single point, 2 runs (6 atoms, 324 k-points): 8 s each on 16 vCPUs (AMD EPYC).", "r²SCAN+rVV10 relaxation in a fixed cell, 3 runs (3 atoms, 81 k-points, cell with vacuum): from 6 s (3 steps) to 10 s (4 steps) on 4 vCPUs (AMD EPYC), summing to 25 s.", "r²SCAN+rVV10 single point with band energies, 8 runs (3 atoms, 49 k-points, cell with vacuum): from 5 s (bands at 6 k-points) to 12 s (bands at 40 k-points) on 4 vCPUs (AMD EPYC), summing to 58 s.", "HSE06 single point with band energies, 2 runs: 15 s (3 atoms, 98 k-points, bands at 7 k-points, cell with vacuum) and 17 s (6 atoms, 128 k-points, bands at 4 k-points) on 16 vCPUs (AMD EPYC).", "r²SCAN+rVV10+SOC single point with band energies (3 atoms, 36 k-points, bands at 14 k-points, cell with vacuum): 15 s on 4 vCPUs (AMD EPYC).", "Together these used 27 vCPU-minutes."]}}